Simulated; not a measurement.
{"formula": "HfTi3N4", "space_group": "Pm-3m", "property": "relaxed structure and formation energy", "method": {"name": "r²SCAN", "program": "dft", "known_error": "On compounds other than oxides and halides in our tests, it missed measured formation enthalpies by 0.06 eV per atom and volumes by 1.6% on average. Its competing phases and elements may have used one too. Put on one zero, their energies agreed within 0.13 meV per atom in nine of ten, but about one magnetic run in fifty ended in another state."}, "notes": ["A learned potential took the relaxation's first steps, and DFT finished it. No distortion of lower symmetry was looked for, except any that an order of spins or orbitals brings, so the crystal may be unstable against one.", "The values with spin–orbit coupling rest on a further run, with no atom moved. All the others leave it out.", "The hull is built from a list of measured and predicted phases of these elements, in the same method. Most of those were relaxed by a learned potential and then loosely by DFT, which in a few left the potential's cell as it was.", "In our tests the cohesive energies of 22 transition metals missed by 0.4 eV per atom on average, and a compound carries its elements' errors in proportion.", "The states at the Fermi level are averaged over about 0.1 eV.", "A label such as N1 counts that element's sites, in the structure's order.", "The formation energy is relative to hcp Hf, ω-Ti (lower in r²SCAN than its usual form) and N₂ molecules."], "structure": {"cell": {"a": 4.325}, "sites": [["Hf", "1a", 0, 0, 0], ["Ti", "3c", 0, 0.5, 0.5], ["N", "1b", 0.5, 0.5, 0.5], ["N", "3d", 0.5, 0, 0]], "relaxed_in": "r²SCAN", "before_relaxation": {"source": "an ordered model of a disordered alloy, made by putting other elements into a structure from the Materials Project or the Crystallography Open Database and relaxing it with the learned potential PET-OMat", "space_group": "Pm-3m", "cell": {"a": 4.341}, "sites": [["Hf", "1a", 0, 0, 0], ["Ti", "3c", 0, 0.5, 0.5], ["N", "1b", 0.5, 0.5, 0.5], ["N", "3d", 0.5, 0, 0]]}}, "values": {"formation_energy_eV_per_atom": -1.899, "energy_above_hull_meV_per_atom": 37, "cohesive_energy_eV_per_atom": 6.85, "band_gap_eV": 0.0, "states_at_fermi_level_per_eV_per_atom": 0.41, "unenhanced_sommerfeld_coefficient_mJ_per_K2_per_mol_of_atoms": 0.96, "density_g_per_cm3": 7.76, "volume_Å3_per_atom": 10.11, "magnetic_order": "none", "formation_energy_with_spin_orbit_eV_per_atom": -1.899, "band_gap_with_spin_orbit_eV": 0.0, "states_at_fermi_level_with_spin_orbit_per_eV_per_atom": 0.41, "dimensions_of_bonding": 3, "is_polar": false, "nearest_neighbours_Å": {"Hf–N": 2.16, "Ti–N": 2.16}, "neighbours": {"Hf": "6 N at 2.16 Å and 12 Ti at 3.06 Å [HfN₆ octahedron]", "Ti": "6 N at 2.16 Å, 4 Hf at 3.06 Å and 8 Ti at 3.06 Å [TiN₆ octahedron]", "N1": "6 Ti at 2.16 Å", "N2": "2 Hf at 2.16 Å and 4 Ti at 2.16 Å"}, "lowest_mixture_of_other_formulas": [{"formula": "TiN", "space_group": "Fm-3m", "share_of_atoms": 0.75, "formation_energy_eV_per_atom": -1.943, "structure_is_from": "the Materials Project"}, {"formula": "HfN", "space_group": "P6_3/mmc", "share_of_atoms": 0.25, "formation_energy_eV_per_atom": -1.918, "structure_is_from": "OQMD"}], "energy_above_that_mixture_meV_per_atom": 37}, "notes_on_the_results": {"notes": ["Another structure of this formula, one from Alexandria in space group Cmmm, lies 6 meV per atom below the crystal. That structure has a formation energy of −1.905 eV per atom and 10.1 Å³ per atom, and is listed with 8 atoms in its primitive cell. On its own mesh of k-points, that structure's gap is zero in r²SCAN.", "The HfN in the mixture lies 39 meV per atom below a measured form, which is in space group Fm-3m (COD 1539063).", "No lower state came from starting with parallel or opposed spins."]}, "run_times": {"relaxation_and_ground_state": ["The learned potential PET-MAD, first guess at the structure, which DFT may not use (8 atoms): 13 s on 4 vCPUs (Intel Xeon).", "r²SCAN single point, 11 runs: from 4 s (8 atoms, 500 k-points, spin-polarised, light settings) to 32 s (16 atoms, 216 k-points, spin-polarised, light settings) on 4 vCPUs (AMD EPYC), summing to 2.0 min.", "r²SCAN relaxation (8 atoms, 500 k-points, 5 steps): 10 s on 4 vCPUs (AMD EPYC).", "r²SCAN single point with band energies (8 atoms, 9×9×9 k-mesh, bands at 118 k-points): 10 s on 4 vCPUs (AMD EPYC).", "r²SCAN single point with density of states (8 atoms, 256 k-points, 2,048-point k-mesh for the density of states): 5 s on 4 vCPUs (AMD EPYC).", "r²SCAN+SOC single point with density of states (8 atoms, 256 k-points, 2,048-point k-mesh for the density of states): 9 s on 16 vCPUs (AMD EPYC).", "Together these used 13 vCPU-minutes."]}}